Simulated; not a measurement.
{"property": "capture of carriers at a defect's level", "host": "α-Al₂O₃", "formula": "Al2O3", "space_group": "R-3c", "defect": "an interstitial Co", "symbol": "Co_i", "level": "(+3/+2)", "method": "Every value is calculated by DFT, and not measured, in our plane-wave PAW DFT code. Each is under its method's name: the screened hybrid HSE06; DD-r²SCAN, which is r²SCAN with a share of 1/ε∞ = 0.322 of unscreened exact exchange; the middle-range hybrid HISS; or plain r²SCAN, whose gap is too narrow. The cell has 190 sites, on r²SCAN's lattice, with one mean-value k-point and smooth cutoffs centred on 510 eV (HSE06 and HISS) and 540 eV (DD-r²SCAN and r²SCAN). Each charge's start came from a search of many sites, shapes and spins in r²SCAN and HSE06. HSE06 relaxed those starts. To find two states that a downhill path joins, one charge's structure is then given the other charge and relaxed. Each method relaxed both states at those spins, and followed each along the line through the minima, with closed shells kept unpolarised. Lower electronic states were searched for at both minima's structures, and not at the other points. The points take a looser SCF tolerance than the default, which moved a test's energy by under 0.2 meV. Where the carrier leaves its orbital on the defect, the difference of the two curves is extended as a straight line. Levels have Kumagai and Oba's correction (Phys. Rev. B 89, 195205), and count from that method's own band edges. The ions beyond the cell are added, as a second vibration that a point charge displaces, to the relaxation energies, Huang–Rhys factors, light, barriers and cross-sections. Cross-sections follow Alkauskas, Yan and Van de Walle (Phys. Rev. B 90, 075202), on each method's anharmonic curves. All take HSE06's electron–phonon coupling with the bands within 26 meV of the edge, uncorrected for the cell's charge, and a point charge's Sommerfeld factor at HSE06's harmonic mean mass. That analysis is by our own code. There is no spin–orbit coupling, dispersion term, vibrational entropy or narrowing of the gap by vibrations.", "lab_check": {"result": "This kind missed most of the marks that were set before it was compared with measurements. Only its levels passed. The figures are HSE06's, mostly for Si, Ge and GaN, and no gate oxide or silicon nitride was checked.", "levels": "Passed in HSE06 and DD-r²SCAN, and missed in the other two. 55 of 57 were found, and missed by 0.13 eV on average (10% of the gap), and by up to 0.67. DD-r²SCAN's missed by 0.13, HISS's by 0.18 and r²SCAN's by 0.28. Differences within a host missed by 0.14 eV, which is 90% of their mean size, though those over 0.2 eV had the right sign in 93% of pairs. The only three in oxides (Ga₂O₃ and ZnO) were all about 0.4 eV too shallow (34 to 71% of their depth). HSE06's gaps of GaN and AlN are 8% too narrow, and the other hybrids' 5 to 16% too wide. Oxides' gaps may be further off.", "relaxation_energies": "Missed. 20 were too large by 0.17 eV on average (53% of the measured mean), as an offset and not a factor, and the other hybrids' were larger still. In GaN about 0.07 eV of that comes from how the measured ones are defined. Changes within a host were good to 28%, and those over 0.1 eV had the right sign in 96% of pairs. Ten phonon energies were 37% too low, largely as they leave out the ions beyond the cell.", "light": "Missed. All 16 energies were too low, by 0.45 eV on average (17%; DD-r²SCAN's missed by 12% and HISS's by 11%) and by up to 1.3 in ZnO, though changes over 0.2 eV within a host all had the right sign. Ten widths in GaN were within 11% on average, but their order was unreliable.", "cross_sections": "Missed badly. 30 of 44 got a value. The 16 that release under three times their relaxation energy were off by a median factor of 10, and by up to 10⁵. The other 14 were off by a median factor of about 6,000, and by up to 10¹⁰ or more, nearly all too low, as were all 7 at attractive centres.", "barriers": "Missed. The cross-sections' own had a value for only 11, which missed by 0.02 eV on average, or as much as their size. Of the 16 classical barriers on the curves, 8 were under 0.1 eV, and the rest were 0.12 to 2.3 eV. So a high barrier or a small cross-section here doesn't show that the real capture is slow."}, "known_error": "A random sample, of 69 levels of 25 defects, was repeated in HSE06 in a cell about twice as large, at one k-point. In gaps over 2 eV the levels moved by 0.3% of the gap on average, the relaxation energies by 1.5% of their mean and the barriers by 5% of theirs. In narrower gaps those were 1.3%, 7% and 27%, the last mostly in a few cases. Cross-sections typically moved under twofold, but at worst by over 10⁵ (in Ge). By the later, fuller set of those repeats, about one in nine distances between the minima, and one in seven Huang–Rhys factors, moved by 10% or more. Searching 26 crossings in all coordinates changed their barriers by about 20% of their mean, and lowered 5 by over 0.1 eV. In a small cell, VASP's HSE06 repeated 172 sums of the two relaxation energies to 0.3% of their mean in the wider gaps, and to 0.5% in the narrower. In one more it ended in another electronic state, and was 55% higher. A barrier that rests on an extended curve is rough. Searching 47 defects again, with three times the random moves, found a state that was over 0.1 eV lower at 5 of their 154 stable charges (3%), all in oxides.", "definitions": "Q is the mass-weighted distance along the straight line from the higher charge's minimum (x = 0) to the lower's (x = 1). A charge's relaxation energy is its energy at the other's structure above its own minimum. Its phonon energy is from the cell's curvature along Q about that minimum, and its Huang–Rhys factor counts the phonons in its relaxation. A barrier on the curves is the least classical energy at which the two states meet, with the carrier at its band's edge. Tunnelling or a crossing off the line can make a real activation energy far lower, and a repulsive centre's field adds to it. Marcus's is (released − λ)²/4λ, for the mean relaxation energy λ, where the two are within twofold. A capture is inverted if it releases more than the final charge's relaxation energy. Light's energies are vertical ones, between the level and that band's edge. They're given where they lie in the gap and both charges keep the carrier on the defect, and don't show that it glows. A width is at half height, for a Gaussian. It takes one vibration along the line for all those in the cell, and so is narrower than they would give wherever soft and stiff ones both take part. A cross-section is for direct capture by many phonons alone, into one final structure, and is the coefficient over √(3kT/m), with the density-of-states mass. It leaves out capture through excited or hydrogen-like states, other vibrations, Auger capture and light, so a real one can be far larger. The carrier is taken to be in its band, though many oxides trap holes by themselves. A host's atom between the sites, with an empty site beside it, has sometimes just swung aside by about 1 Å, with its bonds whole. A small v is a vacancy.", "notes_with_values_in_HSE06_unless_they_name_another_method": ["Some of these results are doubtful; see the notes after them."], "band_gap_eV": {"HSE06": 8.11, "DD-r²SCAN": 10.15, "HISS": 9.45, "r²SCAN": 7.15}, "level_above_valence_band_eV": {"HSE06": 1.0, "DD-r²SCAN": 1.57, "HISS": 1.38, "r²SCAN": 0.63}, "distance_between_the_minima_u½Å": {"HSE06": 1.28, "DD-r²SCAN": 1.32, "HISS": 1.31, "r²SCAN": 1.21}, "longest_move_of_an_atom_Å": {"HSE06": 0.12, "DD-r²SCAN": 0.13, "HISS": 0.13, "r²SCAN": 0.11}, "part_of_each_relaxation_energy_from_ions_beyond_the_cell_eV": 0.39, "states": [{"charge": 3, "net_spin_μB": 2, "structure_in_HSE06": "One Co lies between the sites, with 6 O at 1.86 to 1.97 Å and 2 Al at 2.28 Å.", "relaxation_energy_eV": {"HSE06": 1.33, "DD-r²SCAN": 1.44, "HISS": 1.46, "r²SCAN": 1.16}, "phonon_energy_meV": {"HSE06": 73, "DD-r²SCAN": 74, "HISS": 75, "r²SCAN": 70}, "Huang_Rhys_factor": {"HSE06": 17.0, "DD-r²SCAN": 18.0, "HISS": 18.0, "r²SCAN": 15.0}}, {"charge": 2, "net_spin_μB": 3, "structure_in_HSE06": "One Co lies between the sites, with 6 O at 1.98 to 1.99 Å and 2 Al at 2.25 Å.", "relaxation_energy_eV": {"HSE06": 1.49, "DD-r²SCAN": 1.6, "HISS": 1.61, "r²SCAN": 1.34}, "phonon_energy_meV": {"HSE06": 74, "DD-r²SCAN": 75, "HISS": 76, "r²SCAN": 73}, "Huang_Rhys_factor": {"HSE06": 18.0, "DD-r²SCAN": 20.0, "HISS": 20.0, "r²SCAN": 17.0}}], "electron_capture": {"reaction": "Co_i(+3) + e⁻ → Co_i(+2)", "centre": "attractive", "energy_released_eV": {"HSE06": 7.11, "DD-r²SCAN": 8.58, "HISS": 8.07, "r²SCAN": 6.52}, "barrier_on_the_curves_eV": {"HSE06": "over 2.5", "DD-r²SCAN": "over 2.5", "HISS": "over 2.5", "r²SCAN": "over 2.5"}, "Marcus's_barrier_eV": {"HSE06": "over 2.5", "DD-r²SCAN": "over 2.5", "HISS": "over 2.5", "r²SCAN": "over 2.5"}, "emitted_light_eV": {"HSE06": 5.63, "DD-r²SCAN": 6.98, "HISS": 6.46, "r²SCAN": 5.18}, "its_width_at_0_K_eV": {"HSE06": 0.85, "DD-r²SCAN": 0.88, "HISS": 0.89, "r²SCAN": 0.81}, "absorbed_light_that_frees_the_carrier_eV": {"DD-r²SCAN": 10.02}, "doubts_on_the_cross_section": "In HSE06 the capture releases over three times its relaxation energy, where one vibration gives far too little, and other routes usually take over. An attractive centre often captures much faster through its hydrogen-like states.", "direct_multiphonon_cross_section_at_300_K_cm²": {"HSE06": "under 1e-24", "DD-r²SCAN": "under 1e-24", "HISS": "under 1e-24", "r²SCAN": "under 1e-24"}, "in_HSE06": {"coupling_eV_per_u½Å": 0.0027, "coupling_taken_at": "Co_i(+2)", "Sommerfeld_factor_at_300_K": 30.0}}, "hole_capture": {"reaction": "Co_i(+2) + h⁺ → Co_i(+3)", "centre": "repulsive", "energy_released_eV": {"HSE06": 1.0, "DD-r²SCAN": 1.57, "HISS": 1.38, "r²SCAN": 0.63}, "barrier_rests_on_an_extended_curve_in": "DD-r²SCAN", "barrier_on_the_curves_eV": {"HSE06": 0.02, "DD-r²SCAN": 0.0, "HISS": 0.0, "r²SCAN": 0.07}, "Marcus's_barrier_eV": {"HSE06": 0.03, "DD-r²SCAN": 0.0, "HISS": 0.0, "r²SCAN": 0.08}, "emitted_light_eV": {"DD-r²SCAN": 0.12}, "absorbed_light_that_frees_the_carrier_eV": {"HSE06": 2.49, "DD-r²SCAN": 3.17, "HISS": 2.99, "r²SCAN": 1.97}, "doubts_on_the_cross_section": "The coupling along the line is very weak, as it is where symmetry forbids it, so other vibrations, or a band just past the edge, may carry the capture. A point charge overstates the repulsion of so heavy or weakly screened a carrier.", "direct_multiphonon_cross_section_at_300_K_cm²": {"HSE06": "under 1e-24", "DD-r²SCAN": "under 1e-24", "HISS": "under 1e-24", "r²SCAN": "under 1e-24"}, "in_HSE06": {"coupling_eV_per_u½Å": 0.0001, "coupling_taken_at": "Co_i(+3)", "Sommerfeld_factor_at_300_K": 5.9e-06}}, "agreement_between_methods": {"the_level_lies": {"in the gap's lower half": "HSE06, DD-r²SCAN, HISS and r²SCAN"}, "the_lower_barrier_on_the_curves_is": {"the hole's": "HSE06, DD-r²SCAN, HISS and r²SCAN"}, "the_electron's_capture_is": {"inverted": "HSE06, DD-r²SCAN, HISS and r²SCAN"}, "the_hole's_capture_is": {"not inverted": "HSE06, HISS and r²SCAN", "inverted": "DD-r²SCAN"}, "range_of_λ_among_the_hybrids_as_percent_of_its_mean": 8}, "atoms_in_HSE06": {"orbital_that_takes_the_carrier": "By Löwdin's projections at x = 0.5 and one k-point, which can make like atoms differ, it has 50% on Co1 (mostly d), 14% on O1 (mostly p), 14% on O2 (mostly p), 7% on O4 (mostly p) and 7% on O3 (mostly p), and 1% on the half of the atoms that is furthest from the defect.", "bonds_and_near_distances_that_change_most_Å_from_+3_to_+2": ["O1–Al5 2.183 → 2.028", "O2–Al6 2.183 → 2.028", "O4–Al3 2.153 → 2.022", "O3–Al4 2.153 → 2.022", "O1–Co1 1.859 → 1.978", "O2–Co1 1.859 → 1.978"], "columns": "atom | place at x = 0, in Å from the defect's middle | move to x = 1, in Å | moments at x = 0 and 1, in μB | Bader charges likewise", "nearest_atoms": ["Co1 | 0.00 0.00 0.00 | 0.00 0.00 0.00 | 1.72 2.54 | 1.46 1.21", "O1 | -0.79 1.32 1.04 | -0.07 0.07 0.07 | -0.03 0.07 | -1.52 -1.65", "O2 | 0.79 -1.32 -1.04 | 0.07 -0.07 -0.07 | -0.03 0.07 | -1.52 -1.65", "O3 | 1.54 0.03 1.06 | 0.09 0.04 0.06 | 0.04 0.06 | -1.54 -1.65", "O4 | -1.54 -0.03 -1.06 | -0.09 -0.04 -0.06 | 0.04 0.06 | -1.54 -1.65", "O5 | -0.77 -1.43 1.12 | 0.00 -0.03 0.00 | 0.10 0.06 | -1.62 -1.65", "O6 | 0.77 1.43 -1.12 | 0.00 0.03 0.00 | 0.10 0.06 | -1.62 -1.65", "Al1 | 0.01 0.02 -2.28 | -0.01 -0.01 0.03 | 0.00 0.00 | 2.58 2.58", "Al2 | -0.01 -0.02 2.28 | 0.01 0.01 -0.03 | 0.00 0.00 | 2.58 2.58", "Al3 | -2.41 -1.42 -2.45 | 0.01 0.03 0.02 | 0.00 0.00 | 2.59 2.59", "Al4 | 2.41 1.42 2.45 | -0.01 -0.03 -0.02 | 0.00 0.00 | 2.59 2.59", "Al5 | -2.45 1.38 2.46 | 0.04 0.01 -0.03 | 0.00 0.00 | 2.59 2.59", "Al6 | 2.45 -1.38 -2.46 | -0.04 -0.01 0.03 | 0.00 0.00 | 2.59 2.59"]}, "curves_in_HSE06": {"columns": "x | Q in u½Å | the cell's energy in eV above its own minimum, of Co_i(+3) | of Co_i(+2). Brackets mark a point that the curve leaves out, as one charge's electrons are changing their state there or before it, and a dash one that wasn't obtained.", "points": ["-1.49 | -1.90 | 2.619 | 7.316", "-1.12 | -1.42 | 1.415 | 5.165", "-0.75 | -0.95 | 0.613 | 3.451", "-0.38 | -0.48 | 0.149 | 2.099", "0.00 | 0.00 | 0.000 | 1.093", "0.25 | 0.32 | 0.063 | 0.610", "0.50 | 0.64 | 0.246 | 0.269", "0.75 | 0.96 | 0.541 | 0.067", "1.00 | 1.28 | 0.939 | 0.000", "1.36 | 1.74 | 1.667 | 0.139", "1.75 | 2.23 | (2.286) | 0.577", "2.17 | 2.76 | – | 1.416", "2.57 | 3.27 | – | 2.611"]}, "host_crystal": {"primitive_cell_Å": ["-4.7596 0.0000 0.0000", "2.3798 -4.1219 0.0000", "-2.3798 1.3740 4.3321"], "supercell_matrix": [[-2, -3, -1], [0, 2, -1], [3, 0, -1]], "nearest_image_Å": 12.7, "means_over_directions_in_r²SCAN": {"optical_permittivity": 3.1, "static_permittivity": 10.1, "mean_longitudinal_optical_phonon_meV": 108}, "masses_of_one_band_and_valley_in_HSE06": {"electron": {"density_of_states": 0.38, "harmonic_mean": 0.38}, "hole": {"density_of_states": 2.1, "harmonic_mean": 0.9}}}, "notes_on_the_results": {"notes_with_values_in_HSE06_unless_they_name_another_method": ["This Co_i(+3) lies 1.07 eV above the lowest that was found at that charge, which has a net spin of 0 μB against this one's 2. The level between the two charges' lowest states is at 2.07 eV from the valence band's edge.", "At its own structure Co_i(+3) has a lower electronic state than the one whose values are given: by 0.80 eV in HSE06 (net spin 0 μB), 0.67 eV in DD-r²SCAN (net spin 0 μB), 0.80 eV in HISS (net spin 0 μB) and 0.97 eV in r²SCAN (net spin 0 μB).", "At the other charge's structure Co_i(+3) has a lower electronic state than the one whose values are given: by 0.69 eV in HSE06 (net spin 0 μB), 0.58 eV in DD-r²SCAN (net spin 0 μB), 0.69 eV in HISS (net spin 0 μB) and 0.85 eV in r²SCAN (net spin 0 μB).", "At the other charge's structure Co_i(+2) has a lower electronic state than the one whose values are given: by 0.22 eV in HSE06 (net spin 1 μB), 0.26 eV in HISS (net spin 1 μB) and 0.38 eV in r²SCAN (net spin 1 μB).", "One carrier changes the net spin by only 1 μB, so no single capture joins the two charges' lowest states."]}, "run_times": ["HSE06 relaxation and search for lower electronic states in our DFT code, 4 runs (191 atoms): 28 to 60 s each on one H100.", "HSE06 in our DFT code: both charges' relaxations, the points of both curves, and the searches for lower electronic states (191 atoms): 343 s on one H100.", "HSE06 relaxation of the perfect supercell, and band edges in the primitive cell, in our DFT code (190 atoms): 22 s on one H200.", "HSE06 electron–phonon couplings with the band edges in our DFT code (191 atoms): 187 s on one H100.", "DD-r²SCAN in our DFT code: both charges' relaxations, the points of both curves, and the searches for lower electronic states (191 atoms): 593 s on one H100.", "DD-r²SCAN relaxation of the perfect supercell, and band edges in the primitive cell, in our DFT code (190 atoms): 14 s on one H200.", "HISS in our DFT code: both charges' relaxations, the points of both curves, and the searches for lower electronic states (191 atoms): 433 s on one H100.", "HISS relaxation of the perfect supercell, and band edges in the primitive cell, in our DFT code (190 atoms): 28 s on one H200.", "r²SCAN in our DFT code: both charges' relaxations, the points of both curves, and the searches for lower electronic states (191 atoms): 1,539 s on 32 vCPUs (AMD EPYC 9755).", "r²SCAN relaxation of the perfect supercell, and band edges in the primitive cell, in our DFT code (190 atoms): 12 s on 32 vCPUs (AMD EPYC)."]}